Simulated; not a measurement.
{"step": "Ta(NH2)Cl5* → TaCl5* + NH2*", "face": "ε-TaN(10-11)", "about": "Part of a network of reactions for the thermal atomic layer deposition of TaN on itself. The slab was cut from the crystal at rev-vdW-DF2's lattice (a = 5.210, c = 2.913 Å), and is 9.2 Å thick, with its lowest 58% of atoms held and N outermost. In rev-vdW-DF2 it had the lowest surface energy of 12 endings with the film's own formula, of 4 low-index faces that aren't polar, each in its smallest cell. In rev-vdW-DF2's tests of this slab with Cl, CO and an adatom, a finer k-mesh than the energies' moved an energy of adsorption by up to 0.02 eV (0.7%), a wider cell (where the site was the same) by 0.006 eV (0.3%), and more held layers by 0.03 eV (1.1%), where the percentages are of those energies' mean size. Vibrations are taken on a rigid slab, so by the reduced mass the stretch of a bond to one of its N, other than H's, can be a quarter or more too low. The film is taken to be this form of the crystal, though it may grow in another, or be amorphous.", "method": "Plane-wave PAW DFT in our DFT code. rev-vdW-DF2 made the structures and vibrations, from starts that learned potentials proposed, and r²SCAN+rVV10, optB88-vdW and RPBE are single points on those structures. optB88-vdW is close kin to rev-vdW-DF2, so their agreement shows little, and RPBE has no dispersion, so it binds large fragments too weakly. A star marks what is adsorbed. Each fragment is alone in its cell on a clean face, where a film that grows is crowded and rough. Energies are electronic, with no zero-point energy unless they say so. The slab is Ta48N48, with its lowest 56 atoms held, in a cell of 1.12 nm² by 27.5 Å, with a dipole correction. Its k-mesh is 2×2 shifted for structures and 3×3 shifted for energies, which are extrapolated from a Gaussian smearing of 0.2 eV. Each energy had a search for lower electronic states. rev-vdW-DF2's also tested for a magnet, and the other methods have spin only where it found one. Wavenumbers are with the slab held still, so by the reduced mass the stretch of a bond to one of its atoms is too low, by up to about half where that atom is much the lighter. Reactants and products are each at their lowest found, and apart, from runs that aren't among those timed here. For a metal complex that any cycle doses, a whole silane, H2, O2, O3 and N2O, that is only among the forms in which it lands from the gas. Atoms count as bonded within 1.22 times the sum of their covalent radii plus 0.1 Å, and hollows of different stacking aren't told apart.", "search": "The learned potential PET-MAD began 36 scans and 80 guesses with the bonds half made, and refined the lowest, which it also tried at 24 other places. Another learned potential climbed from 32 copies of the lowest tops. DFT tried 3 of the lowest paths, and a lower one may exist. Moves between sites and conformers are taken to be faster than the step. One calculator jumped between all these structures, which is the likely cause of any warning on its trajectory's energy.", "known_errors": ["Against 15 barriers of small molecules on Ru, Rh, Ir and NiAl, derived from measurements (three are those of functionals that match molecular beams, one of them RPBE), the mean absolute error was 0.41 eV (46% of the mean size) in rev-vdW-DF2, 0.50 (55%) in r²SCAN+rVV10, 0.35 (39%) in optB88-vdW and 0.16 (18%) in RPBE. On average rev-vdW-DF2 put the 7 from the gas 0.56 eV (77%) too low, the 5 splittings on the surface 0.29 eV (31%) too low and the 3 recombinations 0.28 eV (22%) too high. In rev-vdW-DF2, 29 differences between them of over 0.2 eV (0.87 on average) were 58% off, and 86% had the right sign. So rev-vdW-DF2 missed our pass mark (0.2 eV and 25%, with differences under 50% off and 85% right in sign). RPBE met it. Trends between faces are barely tested. No measured case had a halogen, a precursor or a large ligand, or was on Mo or a silicide.", "In all 26 whole reactions that were checked against tabulated enthalpies (of metal halides, carbonyls and RuO₄), all four methods put the way from the gaseous precursor to the film too far uphill, by a mean 1.6 to 1.9 eV a molecule (47% to 57% of the mean size). Their spread doesn't show this error, and how it's shared among the steps is unknown.", "A random 162 steps were searched again on PET-MAD alone, about three times as hard and from another seed. In rev-vdW-DF2 its top was over 0.1 eV lower (about 14% of a typical barrier) in 24, and that much higher in 11. Only 10 of the lower ones were converged saddles that lead to the products, and those were at most 0.5 eV lower.", "As a test of the program alone, VASP made r²SCAN+rVV10 single points on the same structures for 1099 steps of smaller fragments without spin. Its barriers differed from our DFT code's by a mean 0.004 eV (0.6% of their mean size), and by at most 0.03."], "outcome": "The top is a saddle that was converged on DFT's forces, with a negative curvature along its mode. DFT relaxations from its two sides gave the structures before and after it. Those could stop at 0.05 eV/Å, so either may be a shelf and no true minimum.", "top_above_the_reactants_eV": {"rev-vdW-DF2": 0.53, "r²SCAN+rVV10": 0.48, "optB88-vdW": 0.46, "RPBE": 0.11, "range": "0.42 eV, 106% of their mean size (0.07 eV without RPBE)"}, "reaction_energy_eV": {"rev-vdW-DF2": -2.53, "r²SCAN+rVV10": -2.64, "optB88-vdW": -2.51, "RPBE": -2.07, "range": "0.57 eV, 23% of their mean size (0.13 eV without RPBE)", "signs": "agree"}, "rates": {"about": "By transition-state theory, at kT/h over the highest in free energy of the top and the two sides, with no tunnelling, diffusion or count of equivalent paths. Where two fragments meet, a constant is per site, and is to be multiplied by both coverages. The adsorbate's atoms vibrate harmonically on a rigid slab, with imaginary modes and those under 50 cm⁻¹ raised to that, which understates the entropy of what is loosely bound.", "°C": [200, 300, 400], "forward": {"rev-vdW-DF2_zero_point_change_to_the_top_eV": -0.04, "rev-vdW-DF2_prefactor_over_the_top_at_300_°C_per_s": "3.8e+13", "log10_rate_constant_per_s": {"rev-vdW-DF2": [8.2, 9.2, 9.9], "r²SCAN+rVV10": [8.9, 9.7, 10.4], "optB88-vdW": [9.1, 9.9, 10.5], "RPBE": [12.7, 12.9, 13.1], "range": [4.5, 3.7, 3.2], "range_without_RPBE": [0.9, 0.7, 0.6]}}, "backward": {"rev-vdW-DF2_zero_point_change_to_the_top_eV": -0.04, "rev-vdW-DF2_prefactor_over_the_top_at_300_°C_per_s": "7.4e+13", "log10_rate_constant_per_s": {"rev-vdW-DF2": [-18.4, -12.7, -8.7], "r²SCAN+rVV10": [-18.9, -13.2, -9.1], "optB88-vdW": [-17.3, -11.8, -7.9], "RPBE": [-9.0, -4.9, -2.1], "range": [9.9, 8.3, 7.0], "range_without_RPBE": [1.6, 1.4, 1.2]}}}, "in_rev-vdW-DF2": {"apart": {"Ta(NH2)Cl5*": "Ta to 1 Ta; Cl to 2 Ta; Cl to 1 Ta; N to 1 Ta", "TaCl5*": "Ta to 1 N and 2 Ta; Cl to 1 Ta; Cl to 2 Ta (×2)", "NH2*": "N to 2 Ta"}, "along_the_path": {"before": {"eV_against_the_top_on_the_structures_mesh": -0.52, "parting_Ta1–N7_Å": 2.25, "bonded": "Cl to 2 Ta; N to 1 Ta"}, "top": {"eV_against_the_top_on_the_structures_mesh": 0.0, "parting_Ta1–N7_Å": 3.49, "bonded": "Cl to 2 Ta; N to 1 Ta"}, "after": {"eV_against_the_top_on_the_structures_mesh": -3.86, "parting_Ta1–N7_Å": 5.44, "bonded": "Ta to 2 N and 5 Ta; Cl to 2 Ta (×2); Cl to 1 Ta (×2); N to 2 Ta"}}, "at_the_top": {"bonds_to_the_slab_Å": {"Cl6–Ta(s)": [2.51, 3.06], "N7–Ta(s)": [2.02]}, "own_bonds_Å": {"Ta1–Cl2": 2.31, "Ta1–Cl3": 2.28, "Ta1–Cl4": 2.3, "Ta1–Cl5": 2.27, "Ta1–Cl6": 2.59, "N7–H8": 1.02, "N7–H9": 1.02}, "bader_charge_e": -1.02, "bader_charges_e": {"Ta1": 2.21, "Cl2": -0.56, "Cl3": -0.51, "Cl4": -0.52, "Cl5": -0.48, "Cl6": -0.67, "N7": -1.26, "H8": 0.38, "H9": 0.39}, "work_function_eV": {"clean": 4.28, "with_it": 4.63}, "d_band_centre_of_the_bonded_atoms_when_clean_eV": 0.84, "moment_of_the_cell_μB": 0.53, "largest_move_of_a_slab_atom_Å": 0.14, "wavenumbers_cm-1": "50i 17 30 37 48 58 66 85 108 112 127 129 142 173 192 259 343 364 376 392 490 553 567 608 1486 3377 3470", "structure_Å": "Ta1 0.00 0.00 3.36; Cl2 -2.12 -0.60 2.66; Cl3 2.19 -0.01 2.73; Cl4 0.23 -1.79 4.77; Cl5 -0.24 1.64 4.90; Cl6 -0.22 1.80 1.51; N7 -0.02 -2.85 1.34; H8 0.48 -3.32 2.10; H9 -1.01 -2.76 1.59; Ta(s) -1.46 0.30 -0.87; Ta(s) 0.81 2.89 -0.51; Ta(s) 0.78 -2.33 -0.44"}}, "notes": ["Past the top further bonds part, to give TaCl4* + NH2* + Cl*, so the path doesn't end at the equation's products, and any backward rate follows only from detailed balance."], "run_times": ["a search for a fragment's poses with the learned potential PET-MAD (105 atoms): 938 s on 16 vCPUs (AMD EPYC).", "a search for a step's saddles with the learned potential PET-MAD (105 atoms): 4,931 s on 16 vCPUs (AMD EPYC).", "rev-vdW-DF2 search for a saddle and its ends in our DFT code, with the learned potential PET-MAD choosing the steps (105 atoms): 2,658 s on 16 vCPUs (AMD EPYC).", "rev-vdW-DF2 relaxation of a slab in our DFT code (96 atoms): 72 s on 16 vCPUs (AMD EPYC).", "rev-vdW-DF2 single point on a slab in our DFT code, with a search for lower electronic states, 3 runs (96 to 105 atoms): 88 to 948 s each on 16 vCPUs (AMD EPYC, Intel Xeon).", "r²SCAN+rVV10 single point on a slab in our DFT code, with a search for lower electronic states (96 atoms): 280 s on 16 vCPUs (AMD EPYC).", "optB88-vdW single point on a slab in our DFT code, with a search for lower electronic states (96 atoms): 127 s on 16 vCPUs (Intel Xeon).", "RPBE single point on a slab in our DFT code, with a search for lower electronic states (96 atoms): 103 s on 16 vCPUs (Intel Xeon).", "searches for saddles and their ends with a learned potential, and not DFT (105 atoms): 41 s on one shared H100.", "r²SCAN+rVV10 single point on a slab in our DFT code, with a search for lower electronic states (105 atoms): 2,720 s on 32 vCPUs (Intel Xeon).", "optB88-vdW single point on a slab in our DFT code, with a search for lower electronic states (105 atoms): 1,026 s on 32 vCPUs (Intel Xeon).", "RPBE single point on a slab in our DFT code, with a search for lower electronic states (105 atoms): 819 s on 32 vCPUs (Intel Xeon).", "rev-vdW-DF2 force constants of an adsorbate by finite differences in our DFT code, 2 runs (105 atoms): 782 to 1,862 s each on 16 vCPUs (AMD EPYC, Intel Xeon)."]}